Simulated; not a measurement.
{"formula": "Mg3N2", "space_group": "R-3c", "property": "Seebeck coefficient against doping and temperature", "of": {"carriers": "holes"}, "method": {"name": "Boltzmann equation at a constant relaxation time, on r²SCAN's bands with spin–orbit coupling", "program": "The DFT code and BoltzTraP2 26.3.1", "known_error": "In our only tests with gaps over 1 eV in r²SCAN, on three oxides and TiCoSb, whose gaps reach 2.2 eV, it fell short of all 14 measured coefficients, typically by a third."}, "notes": ["BoltzTraP2 interpolated the bands from 163 k-points that symmetry leaves distinct, and misses further points near the edges by about 3 meV.", "Each mass is that of one parabolic band with as many holes and the same conductivity or Seebeck coefficient.", "The values without an axis are for grains of all orientations side by side.", "While one sign of carrier conducts, the coefficient depends on how the relaxation time changes with energy, and not on its length. The second set of values has scattering in proportion to the density of states, which in doped crystals missed measurements by more, nearly always falling short, and sometimes had the wrong sign.", "Doping only moves the Fermi level in the static crystal's bands, which is crude at 10²¹ per cm³. Phonon drag and polarons are left out, and whether the crystal can be so doped or so heated isn't calculated.", "The remaining notes are on the crystal's structure and ground state.", "The gap in r²SCAN is typically 20 to 30% too narrow, by our tests."], "caution": "Some of these results are doubtful; see the notes after them.", "structure": {"cell": {"a": 5.386, "c": 14.277}, "sites": [["Mg", "18e", 0.2988, 0, 0.25], ["N", "12c", 0, 0, 0.1449]], "relaxed_in": "r²SCAN", "starting_structure": "a calculated one from the Alexandria database"}, "values": {"net_doping_per_cm3": [1e+18, 1e+19, 1e+20, 1e+21], "seebeck_coefficient_microvolt_per_K": {"300 K": [576, 380, 202, 105], "600 K": [737, 540, 347, 184], "900 K": [825, 627, 430, 245]}, "seebeck_coefficient_with_scattering_by_density_of_states_microvolt_per_K": {"300 K": [487, 291, 112, -2], "600 K": [618, 420, 227, 60], "900 K": [704, 507, 310, 126]}, "seebeck_coefficient_by_axis_microvolt_per_K": {"a": {"300 K": [636, 441, 266, 170], "600 K": [830, 632, 437, 258], "900 K": [897, 699, 501, 307]}, "c": {"300 K": [567, 371, 192, 83], "600 K": [706, 508, 315, 146], "900 K": [783, 584, 387, 200]}}, "conductivity_over_relaxation_time_1e18_per_ohm_m_s": {"300 K": [0.03, 0.3, 2.7, 17], "600 K": [0.016, 0.16, 1.6, 12], "900 K": [0.01, 0.1, 1.0, 8.9]}, "conductivity_over_relaxation_time_by_axis_1e18_per_ohm_m_s": {"a": {"300 K": [0.0058, 0.058, 0.58, 6.5], "600 K": [0.0061, 0.061, 0.61, 6.2], "900 K": [0.0056, 0.056, 0.56, 5.6]}, "c": {"300 K": [0.08, 0.79, 6.9, 39], "600 K": [0.036, 0.36, 3.4, 25], "900 K": [0.019, 0.19, 1.9, 16]}}, "fermi_level_below_the_valence_band_top_eV": {"300 K": [-0.11, -0.05, 0.02, 0.12], "600 K": [-0.31, -0.19, -0.07, 0.07], "900 K": [-0.55, -0.37, -0.19, 0.0]}, "conductivity_mass_in_electron_masses": {"300 K": [0.93, 0.94, 1.1, 1.6], "600 K": [1.7, 1.7, 1.8, 2.3], "900 K": [2.8, 2.8, 2.8, 3.2]}, "seebeck_mass_in_electron_masses": {"300 K": [1.9, 1.9, 2.1, 3.8], "600 K": [3.3, 3.3, 3.4, 4.2], "900 K": [4.3, 4.4, 4.4, 4.7]}, "highest_power_factor_over_relaxation_time_1e10_W_per_m_K2_s": {"300 K": 19, "600 K": 42, "900 K": 53}, "doping_at_that_power_factor_per_cm3": {"300 K": 1e+21, "600 K": 1e+21, "900 K": 1e+21}, "seebeck_coefficient_at_that_power_factor_microvolt_per_K": {"300 K": 105, "600 K": 184, "900 K": 245}, "gap_of_these_bands_eV": 1.82}, "ground_state": {"method": "r²SCAN", "program": "dft", "energy_above_hull_meV_per_atom": 56, "magnetic_order": "none"}, "notes_on_the_results": {"notes": ["The bands have a gap of 1.82 eV, against a gap of 1.82 eV without spin–orbit coupling.", "Within 0.3 eV of their top, the valence bands have maxima at Γ (one valley) and at a point near k = (0.4, 0, 0.01) (one valley, 0.27 eV lower). Here k is in the reciprocal axes of the conventional cell. Valleys with a barrier of under 15 meV between them count as one.", "The highest power factor is sought among the dopings of 10¹⁷ to 10²¹ per cm³ that give the coefficient the carriers' own sign, and leave the Fermi level within 0.5 eV of the gap. At 300, 600 and 900 K it is still rising at one of those limits.", "The remaining notes are on the crystal's structure and ground state.", "The crystal lies 56 meV per atom above another structure of this formula, one from the Materials Project in space group Ia-3."]}, "run_times": {"this_property": ["r²SCAN+SOC single point with band energies, 3 runs (10 atoms, 108 k-points): from 7 s (bands at 41 k-points) to 13 s (bands at 44 k-points) on 16 vCPUs (Intel Xeon), summing to 32 s.", "r²SCAN+SOC single point with band energies (10 atoms, 108 k-points, bands at 3 k-points): 20 s on 4 vCPUs (Intel Xeon).", "BoltzTraP2, band interpolation and Boltzmann transport (10 atoms, 7 bands, 163 irreducible k-points): 16 s on 4 vCPUs (AMD EPYC).", "BoltzTraP2, band interpolation and search for valleys (10 atoms, 7 bands, 163 irreducible k-points): 12 s on 4 vCPUs (AMD EPYC).", "Together these used 12 vCPU-minutes."]}}